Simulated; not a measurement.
{"formula": "Na2MoO2F4", "space_group": "P2_1/c", "property": "electric field gradients and quadrupole couplings", "method": {"name": "r²SCAN", "program": "dft", "known_error": "In our tests on 74 crystals, 83 quadrupole couplings of various elements lay typically 10% from the measured ones, and within 25% four times in five, though small ones can be far off."}, "notes": ["The gradients are for atoms at rest. Vzz is the tensor's principal value of largest size. A coupling is the size of eQVzz/h, for the isotope's tabulated quadrupole moment Q (Stone, IAEA, INDC(NDS)-0833, 2021). A site's number counts its element's sites in the structure's order.", "The remaining notes are on the crystal's structure and ground state.", "In a wide-gap oxide of Ti, V, Nb, Ta, Mo or W, the gap in r²SCAN is typically 0 to 15% below the measured edge of absorption, by our tests."], "caution": "Some of these results are doubtful; see the notes after them.", "structure": {"cell": {"a": 5.483, "b": 5.68, "c": 16.327, "beta": 91.35}, "sites": [["Na", "4e", 0.2276, 0.2233, 0.119], ["Na", "4e", 0.2399, 0.7205, 0.7492], ["Mo", "4e", 0.2783, 0.2219, 0.3824], ["O", "4e", 0.1685, 0.2368, 0.4785], ["O", "4e", 0.4503, 0.6309, 0.6108], ["F", "4e", 0.0159, 0.5339, 0.1644], ["F", "4e", 0.0863, 0.0169, 0.8374], ["F", "4e", 0.3554, 0.172, 0.2563], ["F", "4e", 0.409, 0.5917, 0.8879]], "relaxed_in": "r²SCAN", "starting_structure": "a calculated one from the Materials Cloud three-dimensional crystals database, as copied in the data set Massive Atomic Diversity"}, "values": {"sites": {"Na1": {"Vzz_1e21_V_per_m2": 0.4, "asymmetry": 0.4, "Vzz_axis": "towards a neighbouring F", "isotope": "23Na", "quadrupole_coupling_size_MHz": 1.01, "highest_NQR_line_MHz": 0.517}, "Na2": {"Vzz_1e21_V_per_m2": -0.66, "asymmetry": 0.74, "Vzz_axis": "at 23° to its shortest bond (to F)", "isotope": "23Na", "quadrupole_coupling_size_MHz": 1.66, "highest_NQR_line_MHz": 0.901}, "Mo": {"Vzz_1e21_V_per_m2": 11.8, "asymmetry": 0.82, "isotope": "95Mo", "quadrupole_coupling_size_MHz": 6.26, "highest_NQR_line_MHz": 1.7}, "O1": {"Vzz_1e21_V_per_m2": 6.15, "asymmetry": 0.1, "isotope": "17O", "quadrupole_coupling_size_MHz": 3.81, "highest_NQR_line_MHz": 1.14}, "O2": {"Vzz_1e21_V_per_m2": 6.38, "asymmetry": 0.29, "isotope": "17O", "quadrupole_coupling_size_MHz": 3.95, "highest_NQR_line_MHz": 1.16}, "F1": {"Vzz_1e21_V_per_m2": 6.05, "asymmetry": 0.4}, "F2": {"Vzz_1e21_V_per_m2": 9.02, "asymmetry": 0.08}, "F3": {"Vzz_1e21_V_per_m2": 5.33, "asymmetry": 0.26}, "F4": {"Vzz_1e21_V_per_m2": 9.14, "asymmetry": 0.17}}}, "ground_state": {"method": "r²SCAN", "program": "dft", "energy_above_hull_meV_per_atom": 0, "magnetic_order": "none"}, "notes_on_the_results": {"notes": ["Where the asymmetry is near 1, Vzz's sign and axis say little."]}, "run_times": {"this_property": ["r²SCAN single point with electric field gradients (36 atoms, 105 k-points): 22 s on 16 vCPUs (AMD EPYC)."]}}